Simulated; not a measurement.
{"formula": "Sr2NbN3", "space_group": "C2/c", "property": "Seebeck coefficient against doping and temperature", "of": {"carriers": "electrons"}, "method": {"name": "Boltzmann equation at a constant relaxation time, on HSE06's bands with spin–orbit coupling, as our own script fitted them to its levels and r²SCAN's", "program": "The DFT code and BoltzTraP2 26.3.1", "known_error": "In our only tests with gaps over 1 eV in r²SCAN, on three oxides and TiCoSb, whose gaps reach 2.2 eV, it fell short of all 14 measured coefficients, typically by a third. Our checks add no k-points between the lines that a note describes, so a value can occasionally be off by several times what they show, above all where many bands cross near an edge, as in a supercell."}, "notes": ["Each mass is that of one parabolic band with as many electrons and the same conductivity or Seebeck coefficient.", "The values without an axis are for grains of all orientations side by side. In so low a symmetry the axes are the conductivity's principal ones, which are found anew at each doping and temperature.", "While one sign of carrier conducts, the coefficient depends on how the relaxation time changes with energy, and not on its length. The second set of values has scattering in proportion to the density of states, which in doped crystals missed measurements by more, nearly always falling short, and sometimes had the wrong sign.", "Doping only moves the Fermi level in the static crystal's bands, which is crude at 10²¹ per cm³. Phonon drag and polarons are left out, and whether the crystal can be so doped or so heated isn't calculated.", "The remaining notes are on the crystal's structure and ground state.", "The gap in r²SCAN is typically 20 to 30% too narrow, by our tests."], "caution": "Some of these results are doubtful; see the notes after them.", "structure": {"cell": {"a": 6.022, "b": 11.237, "c": 12.567, "beta": 92.53}, "sites": [["Sr", "8f", 0.2301, 0.1157, 0.4227], ["Sr", "8f", 0.2414, 0.2017, 0.8578], ["Nb", "8f", 0.2333, 0.4987, 0.3368], ["N", "4e", 0, 0.5874, 0.25], ["N", "4e", 0, 0.998, 0.25], ["N", "8f", 0.1669, 0.338, 0.3749], ["N", "8f", 0.2097, 0.0929, 0.0406]], "relaxed_in": "r²SCAN", "starting_structure": "a calculated one from the Materials Project"}, "values": {"net_doping_per_cm3": [1e+18, 1e+19, 1e+20, 1e+21], "seebeck_coefficient_microvolt_per_K": {"300 K": [-703, -505, -308, -115], "600 K": [-760, -562, -363, -165], "900 K": [-790, -591, -393, -194]}, "seebeck_coefficient_with_scattering_by_density_of_states_microvolt_per_K": {"300 K": [-629, -432, -246, -115], "600 K": [-745, -547, -351, -168], "900 K": [-786, -587, -389, -194]}, "seebeck_coefficient_by_axis_microvolt_per_K": {"best conducting": {"300 K": [-711, -512, -315, -119], "600 K": [-764, -566, -367, -168], "900 K": [-790, -591, -393, -192]}, "second": {"300 K": [-682, -484, -287, -115], "600 K": [-753, -555, -356, -157], "900 K": [-783, -584, -386, -209]}, "third": {"300 K": [-694, -496, -301, -97], "600 K": [-748, -550, -352, -159], "900 K": [-796, -598, -400, -187]}}, "conductivity_over_relaxation_time_1e18_per_ohm_m_s": {"300 K": [0.014, 0.14, 1.4, 12], "600 K": [0.011, 0.11, 1.1, 10], "900 K": [0.0098, 0.098, 0.97, 9.1]}, "conductivity_over_relaxation_time_by_axis_1e18_per_ohm_m_s": {"best conducting": {"300 K": [0.028, 0.28, 2.8, 25], "600 K": [0.023, 0.23, 2.3, 22], "900 K": [0.021, 0.21, 2.1, 20]}, "second": {"300 K": [0.0072, 0.071, 0.69, 5.3], "600 K": [0.005, 0.05, 0.49, 4.5], "900 K": [0.0042, 0.042, 0.42, 3.9]}, "third": {"300 K": [0.0066, 0.066, 0.64, 5.2], "600 K": [0.0049, 0.049, 0.48, 4.2], "900 K": [0.0042, 0.042, 0.42, 3.9]}}, "fermi_level_above_the_conduction_band_bottom_eV": {"300 K": [-0.14, -0.08, -0.02, 0.06], "600 K": [-0.35, -0.23, -0.11, 0.03], "900 K": [-0.56, -0.38, -0.2, 0.0]}, "conductivity_mass_in_electron_masses": {"300 K": [2.0, 2.0, 2.1, 2.4], "600 K": [2.5, 2.5, 2.6, 2.8], "900 K": [2.9, 2.9, 2.9, 3.1]}, "seebeck_mass_in_electron_masses": {"300 K": [5.1, 5.1, 5.1, 4.3], "600 K": [3.9, 3.9, 3.9, 3.5], "900 K": [3.3, 3.3, 3.3, 3.0]}, "highest_power_factor_over_relaxation_time_1e10_W_per_m_K2_s": {"300 K": 19, "600 K": 28, "900 K": 34}, "doping_at_that_power_factor_per_cm3": {"300 K": 4e+20, "600 K": 8e+20, "900 K": 1e+21}, "seebeck_coefficient_at_that_power_factor_microvolt_per_K": {"300 K": -183, "600 K": -185, "900 K": -194}, "gap_of_these_bands_eV": 3.36}, "ground_state": {"method": "r²SCAN", "program": "dft", "energy_above_hull_meV_per_atom": 0, "magnetic_order": "none"}, "notes_on_the_results": {"notes": ["The bands are r²SCAN's, corrected by a fit to HSE06's own levels at 36 k-points. Near the edges the fit misses a point that is left out of it by about 7 meV, on average.", "The bands have a gap of 3.36 eV.", "The sums count the calculated bands' states within 1.2 eV of the band edges, with BoltzTraP2's limit on the Fermi function's argument (fd._FD_XMAX) set to 60. For the second set, our script finds the mean squared velocity at each energy in bins of 0.005 meV, on up to eight randomly shifted k-meshes.", "BoltzTraP2 interpolated the bands from 466 k-points that symmetry leaves distinct, and misses further points near the edges by about 4 meV. The crystal's lattice planes lie up to 12.6 Å apart, so each k-point near a band edge was put on a line of 12 across the zone, at right angles to those planes. As a check, the sums were repeated with lines of half as many, and with a Fourier series that is smoother from one line to the next, each time with other random shifts. That changes the given tables of Seebeck coefficients and conductivities by 4% or less, with a coefficient's size taken as at least 86 μV/K and at most 500.", "The highest power factor is sought among the dopings of 10¹⁷ to 10²¹ per cm³ that give the coefficient the carriers' own sign, and leave the Fermi level within 0.5 eV of the gap. At 900 K it is still rising at one of those limits.", "The remaining notes are on the crystal's structure and ground state.", "Learned potentials relaxed some other structures of this formula and put them higher, and DFT didn't calculate them, so one may still be lower."]}, "run_times": {"this_property": ["r²SCAN+SOC single point with band energies, 7 runs (24 atoms, 24 k-points): from 17 s (bands at 4 k-points) to 75 s (bands at 58 k-points) on 16 vCPUs (AMD EPYC), summing to 5.2 min.", "Gaussian-process model of a hybrid's correction to the bands, 3 runs: 2 to 3 s each on 4 vCPUs (AMD EPYC), summing to 7 s.", "HSE06+SOC single point with band energies, 4 runs (24 atoms, 12 k-points, light settings): from 72 s (bands at 6 k-points) to 92 s (bands at 9 k-points) on 32 vCPUs (AMD EPYC), summing to 5.5 min.", "r²SCAN+SOC single point with band energies, 4 runs (24 atoms, 24 k-points, bands at 72 k-points): 2.6 to 6.4 min each on 16 vCPUs (Intel Xeon), summing to 16 min.", "BoltzTraP2, band interpolation and Boltzmann transport, 3 runs (24 atoms, 20 bands): from 32 s (466 irreducible k-points) to 36 s (259 irreducible k-points) on 4 vCPUs (AMD EPYC), summing to 1.7 min.", "Together these used 8.8 vCPU-hours."]}}